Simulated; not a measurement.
{"material": "amorphous La₀.₇Al₀.₃O₁.₅ on 4H-SiC", "family": "amorphous insulators on GaN and silicon carbide", "design": {"channel": "4H-SiC", "host": "La", "guest": "Al", "share": 0.3, "nitrogen": 0}, "what": "one periodic stack of amorphous La₀.₇Al₀.₃O₁.₅ and 4H-SiC(0001), with two interfaces", "formula": "Al11La25C120H24O66Si120", "method": "Quenched from the melt with the learned potential PET-MAD, and partly relaxed in r²SCAN with the channel's inner planes held. The barriers use this stack's line-up, HSE06 edges for the channel, and dielectric-dependent PBE0 edges for the vibrating glass. The channel is two mirrored halves, whose backs are capped with hydrogen and face each other across a gap.", "check_against_measurements": {"summary": "Barriers for holes were compared with 18 photoemission values from three groups, mostly of simple oxides on GaN. A change of insulator within one group's values was 0.63 eV off, against 1.03 eV for predicting no change, but among the metal oxides alone it was hardly better than predicting no change. Barriers for electrons failed the same check (1.6 eV off, no better than no change), and oxynitrides, the interface's own dipole and the other properties are unchecked.", "properties": {"barrier for holes": {"bar": "missed, with an error in a change of 0.63 eV, where 0.5 was allowed and predicting no change gives 1.03", "least_change_taken_as_resolved": "0.65 eV"}}, "failed": {"barrier for electrons": "an error in a change of 1.63 eV, against a bar of 0.50 and 1.60 for predicting no change"}}, "known_limit": "Against 12 measured cases on GaN and SiC, ten of this method's conduction edges were within about 0.8 eV, as often high as low. MgO's was about 3 eV too low, and that of an oxide of Al and Ti 1.5 eV too high. So a change in the barrier for electrons between insulators was no better than predicting none.", "caveats": ["By our own rule, a cell is partly crystallised if its cations' strongest Bragg peak is over half a perfect crystal's. Glassy ones have 0.15 to 0.4 of it, and some lie between.", "The hybrid's gaps of these glasses can miss those of real films by about 2 eV either way. Silica's is 9.9 eV against a measured 8.9 (Afanas'ev and Stesmans, 2000), and MgO's barriers on GaN are 2.3 eV for holes and 0.1 for electrons, against a measured 1.2 and 2.8 (Supardan and colleagues, 2019)."], "quench_ps": 13.8, "partly_crystallised": false, "strongest_bragg_peak_of_the_cations": 0.279, "barriers_ev": {"electrons": 0.623, "holes": 1.746}, "r2scan_gap_at_one_k_point_ev": 1.875, "largest_force_left_ev_angstrom": 0.47, "structure_from_learned_potential": {"lattice_angstrom": [[9.228, 5.328, 0.0], [-9.228, 5.328, 0.0], [0.0, 0.0, 45.818]], "sites_fractional": [["Si", 0.9978, 0.496, 0.5974], ["Si", 0.1668, 0.8354, 0.5982], ["Si", 0.0019, 0.006, 0.5991], ["Si", 0.1661, 0.3343, 0.5979], ["Si", 0.3338, 0.6682, 0.5906], ["Si", 0.3368, 0.176, 0.5979], ["Si", 0.5039, 0.5031, 0.5982], ["Si", 0.6709, 0.8352, 0.6002], ["Si", 0.4954, 0.0025, 0.6002], ["Si", 0.6649, 0.3366, 0.5989], ["Si", 0.8373, 0.669, 0.5989], ["Si", 0.8344, 0.1678, 0.5966], ["C", 0.1659, 0.6675, 0.5842], ["C", 0.332, 0.0026, 0.5851], ["C", 0.1676, 0.1694, 0.5841], ["C", 0.3346, 0.5013, 0.5847], ["C", 0.5019, 0.8368, 0.586], ["C", 0.5024, 0.3378, 0.5833], ["C", 0.6703, 0.67, 0.5852], ["C", 0.8335, 0.0004, 0.5844], ["C", 0.6646, 0.1673, 0.5856], ["C", 0.8334, 0.501, 0.5845], ["C", 0.0016, 0.8374, 0.5852], ["C", 0.0006, 0.3341, 0.5833], ["Si", 0.166, 0.6668, 0.5423], ["Si", 0.333, 0.0009, 0.5436], ["Si", 0.1663, 0.1665, 0.5432], ["Si", 0.3334, 0.4993, 0.5425], ["Si", 0.5012, 0.8348, 0.5431], ["Si", 0.5008, 0.3342, 0.5429], ["Si", 0.6682, 0.6673, 0.5437], ["Si", 0.8337, 0.9996, 0.5433], ["Si", 0.6659, 0.167, 0.5437], ["Si", 0.8324, 0.4998, 0.5433], ["Si", 0.0001, 0.8346, 0.5435], ["Si", 0.9996, 0.3329, 0.5427], ["C", 0.1667, 0.5, 0.5295], ["C", 0.3333, 0.8333, 0.5295], ["C", 0.1667, 1.0, 0.5295], ["C", 0.3333, 0.3333, 0.5295], ["C", 0.5, 0.6667, 0.5295], ["C", 0.5, 0.1667, 0.5295], ["C", 0.6667, 0.5, 0.5295], ["C", 0.8333, 0.8333, 0.5295], ["C", 0.6667, 1.0, 0.5295], ["C", 0.8333, 0.3333, 0.5295], ["C", 0.0, 0.6667, 0.5295], ["C", 0.0, 0.1667, 0.5295], ["Si", 0.1667, 0.5, 0.4882], ["Si", 0.3333, 0.8333, 0.4882], ["Si", 0.1667, 1.0, 0.4882], ["Si", 0.3333, 0.3333, 0.4882], ["Si", 0.5, 0.6667, 0.4882], ["Si", 0.5, 0.1667, 0.4882], ["Si", 0.6667, 0.5, 0.4882], ["Si", 0.8333, 0.8333, 0.4882], ["Si", 0.6667, 1.0, 0.4882], ["Si", 0.8333, 0.3333, 0.4882], ["Si", 0.0, 0.6667, 0.4882], ["Si", 0.0, 0.1667, 0.4882], ["C", 0.1667, 0.6667, 0.4744], ["C", 0.3333, 0.0, 0.4744], ["C", 0.1667, 0.1667, 0.4744], ["C", 0.3333, 0.5, 0.4744], ["C", 0.5, 0.8333, 0.4744], ["C", 0.5, 0.3333, 0.4744], ["C", 0.6667, 0.6667, 0.4744], ["C", 0.8333, 0.0, 0.4744], ["C", 0.6667, 0.1667, 0.4744], ["C", 0.8333, 0.5, 0.4744], ["C", 0.0, 0.8333, 0.4744], ["C", 0.0, 0.3333, 0.4744], ["Si", 0.1667, 0.6667, 0.4332], ["Si", 0.3333, 0.0, 0.4332], ["Si", 0.1667, 0.1667, 0.4332], ["Si", 0.3333, 0.5, 0.4332], ["Si", 0.5, 0.8333, 0.4332], ["Si", 0.5, 0.3333, 0.4332], ["Si", 0.6667, 0.6667, 0.4332], ["Si", 0.8333, 0.0, 0.4332], ["Si", 0.6667, 0.1667, 0.4332], ["Si", 0.8333, 0.5, 0.4332], ["Si", 0.0, 0.8333, 0.4332], ["Si", 0.0, 0.3333, 0.4332], ["C", 1.0, 0.5, 0.4196], ["C", 0.1667, 0.8333, 0.4196], ["C", 0.0, 0.0, 0.4196], ["C", 0.1667, 0.3333, 0.4196], ["C", 0.3333, 0.6667, 0.4196], ["C", 0.3333, 0.1667, 0.4196], ["C", 0.5, 0.5, 0.4196], ["C", 0.6667, 0.8333, 0.4196], ["C", 0.5, 1.0, 0.4196], ["C", 0.6667, 0.3333, 0.4196], ["C", 0.8333, 0.6667, 0.4196], ["C", 0.8333, 0.1667, 0.4196], ["Si", 1.0, 0.5, 0.3783], ["Si", 0.1667, 0.8333, 0.3783], ["Si", 0.0, 0.0, 0.3783], ["Si", 0.1667, 0.3333, 0.3783], ["Si", 0.3333, 0.6667, 0.3783], ["Si", 0.3333, 0.1667, 0.3783], ["Si", 0.5, 0.5, 0.3783], ["Si", 0.6667, 0.8333, 0.3783], ["Si", 0.5, 1.0, 0.3783], ["Si", 0.6667, 0.3333, 0.3783], ["Si", 0.8333, 0.6667, 0.3783], ["Si", 0.8333, 0.1667, 0.3783], ["C", 0.1667, 0.6667, 0.3645], ["C", 0.3333, 0.0, 0.3645], ["C", 0.1667, 0.1667, 0.3645], ["C", 0.3333, 0.5, 0.3645], ["C", 0.5, 0.8333, 0.3645], ["C", 0.5, 0.3333, 0.3645], ["C", 0.6667, 0.6667, 0.3645], ["C", 0.8333, 0.0, 0.3645], ["C", 0.6667, 0.1667, 0.3645], ["C", 0.8333, 0.5, 0.3645], ["C", 0.0, 0.8333, 0.3645], ["C", 0.0, 0.3333, 0.3645], ["H", 0.1667, 0.6667, 0.3412], ["H", 0.3333, 0.0, 0.3412], ["H", 0.1667, 0.1667, 0.3412], ["H", 0.3333, 0.5, 0.3412], ["H", 0.5, 0.8333, 0.3412], ["H", 0.5, 0.3333, 0.3412], ["H", 0.6667, 0.6667, 0.3412], ["H", 0.8333, 0.0, 0.3412], ["H", 0.6667, 0.1667, 0.3412], ["H", 0.8333, 0.5, 0.3412], ["H", 0.0, 0.8333, 0.3412], ["H", 0.0, 0.3333, 0.3412], ["Si", 0.9963, 0.4972, 0.0079], ["Si", 0.1626, 0.8303, 0.0], ["Si", 0.9969, 0.9962, 0.9974], ["Si", 0.1691, 0.3395, 0.9998], ["Si", 0.3316, 0.6666, 0.0006], ["Si", 0.3323, 0.1657, 0.9967], ["Si", 0.5, 0.4996, 0.9997], ["Si", 0.6631, 0.8307, 0.9972], ["Si", 0.4974, 0.9989, 0.9992], ["Si", 0.6718, 0.33, 0.0001], ["Si", 0.8317, 0.6641, 0.9986], ["Si", 0.8361, 0.1657, 0.9985], ["C", 0.1659, 0.6664, 0.0151], ["C", 0.3303, 0.9993, 0.0128], ["C", 0.1654, 0.1669, 0.0115], ["C", 0.335, 0.5016, 0.0142], ["C", 0.4991, 0.8325, 0.0131], ["C", 0.5008, 0.331, 0.0122], ["C", 0.6665, 0.6667, 0.0126], ["C", 0.8314, 0.997, 0.0121], ["C", 0.6682, 0.1633, 0.0135], ["C", 0.8302, 0.5001, 0.0151], ["C", 0.997, 0.8315, 0.0131], ["C", 0.9991, 0.33, 0.0147], ["Si", 0.167, 0.6672, 0.056], ["Si", 0.3328, 0.0005, 0.0543], ["Si", 0.1666, 0.1664, 0.0538], ["Si", 0.3341, 0.5003, 0.0551], ["Si", 0.5005, 0.8334, 0.0545], ["Si", 0.4996, 0.3323, 0.0542], ["Si", 0.6669, 0.6673, 0.0543], ["Si", 0.8326, 0.999, 0.054], ["Si", 0.6668, 0.1655, 0.0546], ["Si", 0.8324, 0.5003, 0.056], ["Si", 0.9992, 0.8336, 0.0545], ["Si", 0.9996, 0.332, 0.0558], ["C", 0.1667, 0.5, 0.0686], ["C", 0.3333, 0.8333, 0.0686], ["C", 0.1667, 1.0, 0.0686], ["C", 0.3333, 0.3333, 0.0686], ["C", 0.5, 0.6667, 0.0686], ["C", 0.5, 0.1667, 0.0686], ["C", 0.6667, 0.5, 0.0686], ["C", 0.8333, 0.8333, 0.0686], ["C", 0.6667, 1.0, 0.0686], ["C", 0.8333, 0.3333, 0.0686], ["C", 0.0, 0.6667, 0.0686], ["C", 0.0, 0.1667, 0.0686], ["Si", 0.1667, 0.5, 0.1099], ["Si", 0.3333, 0.8333, 0.1099], ["Si", 0.1667, 1.0, 0.1099], ["Si", 0.3333, 0.3333, 0.1099], ["Si", 0.5, 0.6667, 0.1099], ["Si", 0.5, 0.1667, 0.1099], ["Si", 0.6667, 0.5, 0.1099], ["Si", 0.8333, 0.8333, 0.1099], ["Si", 0.6667, 1.0, 0.1099], ["Si", 0.8333, 0.3333, 0.1099], ["Si", 0.0, 0.6667, 0.1099], ["Si", 0.0, 0.1667, 0.1099], ["C", 0.1667, 0.6667, 0.1237], ["C", 0.3333, 0.0, 0.1237], ["C", 0.1667, 0.1667, 0.1237], ["C", 0.3333, 0.5, 0.1237], ["C", 0.5, 0.8333, 0.1237], ["C", 0.5, 0.3333, 0.1237], ["C", 0.6667, 0.6667, 0.1237], ["C", 0.8333, 0.0, 0.1237], ["C", 0.6667, 0.1667, 0.1237], ["C", 0.8333, 0.5, 0.1237], ["C", 0.0, 0.8333, 0.1237], ["C", 0.0, 0.3333, 0.1237], ["Si", 0.1667, 0.6667, 0.1649], ["Si", 0.3333, 0.0, 0.1649], ["Si", 0.1667, 0.1667, 0.1649], ["Si", 0.3333, 0.5, 0.1649], ["Si", 0.5, 0.8333, 0.1649], ["Si", 0.5, 0.3333, 0.1649], ["Si", 0.6667, 0.6667, 0.1649], ["Si", 0.8333, 0.0, 0.1649], ["Si", 0.6667, 0.1667, 0.1649], ["Si", 0.8333, 0.5, 0.1649], ["Si", 0.0, 0.8333, 0.1649], ["Si", 0.0, 0.3333, 0.1649], ["C", 1.0, 0.5, 0.1785], ["C", 0.1667, 0.8333, 0.1785], ["C", 0.0, 0.0, 0.1785], ["C", 0.1667, 0.3333, 0.1785], ["C", 0.3333, 0.6667, 0.1785], ["C", 0.3333, 0.1667, 0.1785], ["C", 0.5, 0.5, 0.1785], ["C", 0.6667, 0.8333, 0.1785], ["C", 0.5, 1.0, 0.1785], ["C", 0.6667, 0.3333, 0.1785], ["C", 0.8333, 0.6667, 0.1785], ["C", 0.8333, 0.1667, 0.1785], ["Si", 1.0, 0.5, 0.2198], ["Si", 0.1667, 0.8333, 0.2198], ["Si", 0.0, 0.0, 0.2198], ["Si", 0.1667, 0.3333, 0.2198], ["Si", 0.3333, 0.6667, 0.2198], ["Si", 0.3333, 0.1667, 0.2198], ["Si", 0.5, 0.5, 0.2198], ["Si", 0.6667, 0.8333, 0.2198], ["Si", 0.5, 1.0, 0.2198], ["Si", 0.6667, 0.3333, 0.2198], ["Si", 0.8333, 0.6667, 0.2198], ["Si", 0.8333, 0.1667, 0.2198], ["C", 0.1667, 0.6667, 0.2336], ["C", 0.3333, 0.0, 0.2336], ["C", 0.1667, 0.1667, 0.2336], ["C", 0.3333, 0.5, 0.2336], ["C", 0.5, 0.8333, 0.2336], ["C", 0.5, 0.3333, 0.2336], ["C", 0.6667, 0.6667, 0.2336], ["C", 0.8333, 0.0, 0.2336], ["C", 0.6667, 0.1667, 0.2336], ["C", 0.8333, 0.5, 0.2336], ["C", 0.0, 0.8333, 0.2336], ["C", 0.0, 0.3333, 0.2336], ["H", 0.1667, 0.6667, 0.2569], ["H", 0.3333, 0.0, 0.2569], ["H", 0.1667, 0.1667, 0.2569], ["H", 0.3333, 0.5, 0.2569], ["H", 0.5, 0.8333, 0.2569], ["H", 0.5, 0.3333, 0.2569], ["H", 0.6667, 0.6667, 0.2569], ["H", 0.8333, 0.0, 0.2569], ["H", 0.6667, 0.1667, 0.2569], ["H", 0.8333, 0.5, 0.2569], ["H", 0.0, 0.8333, 0.2569], ["H", 0.0, 0.3333, 0.2569], ["La", 0.456, 0.8188, 0.8625], ["O", 0.4971, 0.5012, 0.964], ["O", 0.9423, 0.2916, 0.8489], ["O", 0.391, 0.592, 0.7622], ["La", 0.957, 0.4046, 0.716], ["O", 0.1005, 0.4351, 0.907], ["O", 0.6513, 0.8251, 0.9612], ["La", 0.7849, 0.7906, 0.6744], ["O", 0.0533, 0.9382, 0.6932], ["O", 0.4639, 0.2571, 0.6854], ["La", 0.6015, 0.5475, 0.8597], ["O", 0.4823, 0.0004, 0.6356], ["O", 0.3588, 0.991, 0.8672], ["La", 0.2099, 0.4387, 0.8559], ["La", 0.9303, 0.5006, 0.8757], ["O", 0.0791, 0.9395, 0.8241], ["O", 0.1812, 0.2734, 0.8179], ["Al", 0.2044, 0.5327, 0.7638], ["O", 0.7416, 0.529, 0.8985], ["O", 0.3691, 0.3873, 0.8846], ["O", 0.5474, 0.4321, 0.81], ["La", 0.3644, 0.3594, 0.7736], ["O", 0.1984, 0.648, 0.8585], ["O", 0.1378, 0.0269, 0.9027], ["O", 0.0419, 0.6978, 0.9104], ["O", 0.6356, 0.9417, 0.6936], ["O", 0.6534, 0.3382, 0.6347], ["O", 0.333, 0.9142, 0.7104], ["O", 0.8864, 0.0822, 0.8972], ["O", 0.1853, 0.8781, 0.7749], ["Al", 0.1693, 0.0303, 0.7878], ["O", 0.0247, 0.6343, 0.6864], ["O", 0.1866, 0.6246, 0.7339], ["O", 0.8991, 0.5843, 0.833], ["O", 0.0015, 0.5035, 0.6325], ["Al", 0.5349, 0.3859, 0.6555], ["O", 0.6497, 0.2416, 0.7946], ["O", 0.4267, 0.874, 0.8069], ["O", 0.8607, 0.6734, 0.6349], ["La", 0.073, 0.7787, 0.7286], ["La", 0.2395, 0.1236, 0.8586], ["La", 0.5577, 0.7615, 0.793], ["La", 0.0376, 0.1055, 0.7278], ["O", 0.0039, 0.0255, 0.6352], ["La", 0.1492, 0.7421, 0.8185], ["O", 0.5436, 0.1579, 0.912], ["O", 0.3116, 0.6637, 0.9653], ["O", 0.9777, 0.2097, 0.6858], ["Al", 0.6075, 0.3866, 0.7099], ["O", 0.1133, 0.5202, 0.7961], ["O", 0.6561, 0.0689, 0.868], ["O", 0.676, 0.837, 0.6353], ["Al", 0.5365, 0.1317, 0.8748], ["O", 0.3519, 0.1983, 0.6328], ["O", 0.8082, 0.8791, 0.7246], ["O", 0.5524, 0.8934, 0.7493], ["O", 0.1577, 0.3301, 0.6329], ["La", 0.4527, 0.0344, 0.768], ["O", 0.9914, 0.9868, 0.9616], ["La", 0.9611, 0.2397, 0.7968], ["O", 0.8499, 0.1737, 0.6323], ["La", 0.446, 0.6305, 0.9291], ["La", 0.0709, 0.554, 0.9453], ["O", 0.1262, 0.3477, 0.753], ["O", 0.6435, 0.528, 0.6841], ["O", 0.8567, 0.1754, 0.963], ["Al", 0.8379, 0.1118, 0.8624], ["Al", 0.5314, 0.2619, 0.8174], ["O", 0.8368, 0.1469, 0.7436], ["La", 0.2948, 0.9501, 0.9269], ["O", 0.4506, 0.6261, 0.836], ["Al", 0.9082, 0.914, 0.8123], ["La", 0.8879, 0.7859, 0.9222], ["La", 0.5675, 0.3669, 0.9333], ["Al", 0.0086, 0.1876, 0.6497], ["O", 0.7229, 0.3129, 0.7041], ["O", 0.1504, 0.807, 0.9649], ["O", 0.5694, 0.4055, 0.7461], ["La", 0.6719, 0.0273, 0.9301], ["O", 0.9953, 0.0255, 0.7809], ["O", 0.7695, 0.7436, 0.8023], ["O", 0.8298, 0.6488, 0.9633], ["O", 0.4294, 0.8303, 0.912], ["O", 0.5512, 0.2766, 0.855], ["Al", 0.7165, 0.9766, 0.7291], ["La", 0.7721, 0.5201, 0.785], ["O", 0.7025, 0.3377, 0.9654], ["O", 0.1565, 0.8146, 0.634], ["La", 0.2719, 0.0243, 0.6694], ["O", 0.504, 0.5007, 0.6332], ["O", 0.9037, 0.5532, 0.7452], ["La", 0.6732, 0.1445, 0.6673], ["O", 0.4947, 0.0007, 0.9641], ["O", 0.3349, 0.1673, 0.9607], ["O", 0.6237, 0.7289, 0.8929], ["Al", 0.0062, 0.6507, 0.6498], ["O", 0.3523, 0.1359, 0.806], ["La", 0.4043, 0.7557, 0.7096], ["O", 0.2461, 0.1295, 0.7534], ["O", 0.1679, 0.3664, 0.965], ["O", 0.8367, 0.0083, 0.8313], ["La", 0.086, 0.1944, 0.9294]]}, "structure_after_r2scan": {"lattice_angstrom": [[9.228, 5.328, 0.0], [-9.228, 5.328, 0.0], [0.0, 0.0, 45.818]], "sites_fractional": [["Si", 0.9971, 0.4946, 0.5974], ["Si", 0.1631, 0.831, 0.5987], ["Si", 0.0011, 0.004, 0.5988], ["Si", 0.1651, 0.3332, 0.5983], ["Si", 0.3328, 0.6671, 0.5906], ["Si", 0.3357, 0.1744, 0.5981], ["Si", 0.5005, 0.501, 0.5981], ["Si", 0.6706, 0.8347, 0.6004], ["Si", 0.4928, 0.999, 0.5998], ["Si", 0.663, 0.3334, 0.599], ["Si", 0.8346, 0.6662, 0.5981], ["Si", 0.8342, 0.1667, 0.5963], ["C", 0.1651, 0.6661, 0.584], ["C", 0.3292, 0.0002, 0.5854], ["C", 0.1674, 0.1686, 0.5842], ["C", 0.3325, 0.5, 0.5844], ["C", 0.5013, 0.8351, 0.5856], ["C", 0.5007, 0.3359, 0.5833], ["C", 0.6677, 0.668, 0.5852], ["C", 0.8331, 0.9993, 0.5841], ["C", 0.6637, 0.165, 0.5856], ["C", 0.832, 0.4985, 0.5844], ["C", 0.9999, 0.8352, 0.5849], ["C", 0.0002, 0.3332, 0.5833], ["Si", 0.1658, 0.6666, 0.5423], ["Si", 0.3321, 0.0003, 0.5438], ["Si", 0.1663, 0.1665, 0.5434], ["Si", 0.3329, 0.499, 0.5425], ["Si", 0.5011, 0.8344, 0.543], ["Si", 0.5008, 0.334, 0.543], ["Si", 0.6677, 0.6669, 0.5438], ["Si", 0.8336, 0.9993, 0.5433], ["Si", 0.6657, 0.1665, 0.5438], ["Si", 0.8321, 0.4989, 0.5434], ["Si", 0.0001, 0.8345, 0.5436], ["Si", 0.9997, 0.3328, 0.5428], ["C", 0.1667, 0.5, 0.5295], ["C", 0.3333, 0.8333, 0.5295], ["C", 0.1667, 1.0, 0.5295], ["C", 0.3333, 0.3333, 0.5295], ["C", 0.5, 0.6667, 0.5295], ["C", 0.5, 0.1667, 0.5295], ["C", 0.6667, 0.5, 0.5295], ["C", 0.8333, 0.8333, 0.5295], ["C", 0.6667, 1.0, 0.5295], ["C", 0.8333, 0.3333, 0.5295], ["C", 0.0, 0.6667, 0.5295], ["C", 0.0, 0.1667, 0.5295], ["Si", 0.1667, 0.5, 0.4882], ["Si", 0.3333, 0.8333, 0.4882], ["Si", 0.1667, 1.0, 0.4882], ["Si", 0.3333, 0.3333, 0.4882], ["Si", 0.5, 0.6667, 0.4882], ["Si", 0.5, 0.1667, 0.4882], ["Si", 0.6667, 0.5, 0.4882], ["Si", 0.8333, 0.8333, 0.4882], ["Si", 0.6667, 1.0, 0.4882], ["Si", 0.8333, 0.3333, 0.4882], ["Si", 0.0, 0.6667, 0.4882], ["Si", 0.0, 0.1667, 0.4882], ["C", 0.1667, 0.6667, 0.4744], ["C", 0.3333, 0.0, 0.4744], ["C", 0.1667, 0.1667, 0.4744], ["C", 0.3333, 0.5, 0.4744], ["C", 0.5, 0.8333, 0.4744], ["C", 0.5, 0.3333, 0.4744], ["C", 0.6667, 0.6667, 0.4744], ["C", 0.8333, 0.0, 0.4744], ["C", 0.6667, 0.1667, 0.4744], ["C", 0.8333, 0.5, 0.4744], ["C", 0.0, 0.8333, 0.4744], ["C", 0.0, 0.3333, 0.4744], ["Si", 0.1667, 0.6667, 0.4332], ["Si", 0.3333, 0.0, 0.4332], ["Si", 0.1667, 0.1667, 0.4332], ["Si", 0.3333, 0.5, 0.4332], ["Si", 0.5, 0.8333, 0.4332], ["Si", 0.5, 0.3333, 0.4332], ["Si", 0.6667, 0.6667, 0.4332], ["Si", 0.8333, 0.0, 0.4332], ["Si", 0.6667, 0.1667, 0.4332], ["Si", 0.8333, 0.5, 0.4332], ["Si", 0.0, 0.8333, 0.4332], ["Si", 0.0, 0.3333, 0.4332], ["C", 1.0, 0.5, 0.4196], ["C", 0.1667, 0.8333, 0.4196], ["C", 0.0, 0.0, 0.4196], ["C", 0.1667, 0.3333, 0.4196], ["C", 0.3333, 0.6667, 0.4196], ["C", 0.3333, 0.1667, 0.4196], ["C", 0.5, 0.5, 0.4196], ["C", 0.6667, 0.8333, 0.4196], ["C", 0.5, 1.0, 0.4196], ["C", 0.6667, 0.3333, 0.4196], ["C", 0.8333, 0.6667, 0.4196], ["C", 0.8333, 0.1667, 0.4196], ["Si", 1.0, 0.5, 0.3783], ["Si", 0.1667, 0.8333, 0.3783], ["Si", 0.0, 0.0, 0.3783], ["Si", 0.1667, 0.3333, 0.3783], ["Si", 0.3333, 0.6667, 0.3783], ["Si", 0.3333, 0.1667, 0.3783], ["Si", 0.5, 0.5, 0.3783], ["Si", 0.6667, 0.8333, 0.3783], ["Si", 0.5, 1.0, 0.3783], ["Si", 0.6667, 0.3333, 0.3783], ["Si", 0.8333, 0.6667, 0.3783], ["Si", 0.8333, 0.1667, 0.3783], ["C", 0.1667, 0.6667, 0.3645], ["C", 0.3333, 0.0, 0.3645], ["C", 0.1667, 0.1667, 0.3645], ["C", 0.3333, 0.5, 0.3645], ["C", 0.5, 0.8333, 0.3645], ["C", 0.5, 0.3333, 0.3645], ["C", 0.6667, 0.6667, 0.3645], ["C", 0.8333, 0.0, 0.3645], ["C", 0.6667, 0.1667, 0.3645], ["C", 0.8333, 0.5, 0.3645], ["C", 0.0, 0.8333, 0.3645], ["C", 0.0, 0.3333, 0.3645], ["H", 0.1667, 0.6667, 0.3412], ["H", 0.3333, 0.0, 0.3412], ["H", 0.1667, 0.1667, 0.3412], ["H", 0.3333, 0.5, 0.3412], ["H", 0.5, 0.8333, 0.3412], ["H", 0.5, 0.3333, 0.3412], ["H", 0.6667, 0.6667, 0.3412], ["H", 0.8333, 0.0, 0.3412], ["H", 0.6667, 0.1667, 0.3412], ["H", 0.8333, 0.5, 0.3412], ["H", 0.0, 0.8333, 0.3412], ["H", 0.0, 0.3333, 0.3412], ["Si", 0.998, 0.4982, 0.0115], ["Si", 0.1636, 0.8327, 0.0001], ["Si", 0.9979, 0.9971, 0.9984], ["Si", 0.1714, 0.3399, 0.0003], ["Si", 0.3346, 0.6666, 0.0003], ["Si", 0.3341, 0.1666, 0.9968], ["Si", 0.502, 0.5001, 0.0002], ["Si", 0.6662, 0.8341, 0.9981], ["Si", 0.4985, 0.9991, 0.9993], ["Si", 0.6725, 0.3293, 1.0], ["Si", 0.8331, 0.6654, 0.9995], ["Si", 0.836, 0.1655, 0.999], ["C", 0.1668, 0.6665, 0.0146], ["C", 0.3317, 0.9997, 0.0129], ["C", 0.167, 0.1676, 0.0119], ["C", 0.3366, 0.502, 0.0144], ["C", 0.4998, 0.8332, 0.0133], ["C", 0.5026, 0.3315, 0.0124], ["C", 0.6681, 0.6679, 0.0131], ["C", 0.8335, 0.999, 0.013], ["C", 0.6684, 0.1633, 0.0137], ["C", 0.832, 0.4997, 0.0152], ["C", 0.9986, 0.8324, 0.0136], ["C", 0.0004, 0.332, 0.0147], ["Si", 0.1678, 0.6678, 0.0562], ["Si", 0.3329, 0.0008, 0.0541], ["Si", 0.1673, 0.1666, 0.0538], ["Si", 0.3348, 0.5005, 0.055], ["Si", 0.5007, 0.8332, 0.0544], ["Si", 0.4997, 0.332, 0.054], ["Si", 0.6671, 0.6679, 0.0543], ["Si", 0.8325, 0.9991, 0.0542], ["Si", 0.6662, 0.1649, 0.0545], ["Si", 0.8318, 0.5001, 0.0564], ["Si", 0.9994, 0.834, 0.0545], ["Si", 0.9996, 0.3315, 0.0562], ["C", 0.1667, 0.5, 0.0686], ["C", 0.3333, 0.8333, 0.0686], ["C", 0.1667, 1.0, 0.0686], ["C", 0.3333, 0.3333, 0.0686], ["C", 0.5, 0.6667, 0.0686], ["C", 0.5, 0.1667, 0.0686], ["C", 0.6667, 0.5, 0.0686], ["C", 0.8333, 0.8333, 0.0686], ["C", 0.6667, 1.0, 0.0686], ["C", 0.8333, 0.3333, 0.0686], ["C", 0.0, 0.6667, 0.0686], ["C", 0.0, 0.1667, 0.0686], ["Si", 0.1667, 0.5, 0.1099], ["Si", 0.3333, 0.8333, 0.1099], ["Si", 0.1667, 1.0, 0.1099], ["Si", 0.3333, 0.3333, 0.1099], ["Si", 0.5, 0.6667, 0.1099], ["Si", 0.5, 0.1667, 0.1099], ["Si", 0.6667, 0.5, 0.1099], ["Si", 0.8333, 0.8333, 0.1099], ["Si", 0.6667, 1.0, 0.1099], ["Si", 0.8333, 0.3333, 0.1099], ["Si", 0.0, 0.6667, 0.1099], ["Si", 0.0, 0.1667, 0.1099], ["C", 0.1667, 0.6667, 0.1237], ["C", 0.3333, 0.0, 0.1237], ["C", 0.1667, 0.1667, 0.1237], ["C", 0.3333, 0.5, 0.1237], ["C", 0.5, 0.8333, 0.1237], ["C", 0.5, 0.3333, 0.1237], ["C", 0.6667, 0.6667, 0.1237], ["C", 0.8333, 0.0, 0.1237], ["C", 0.6667, 0.1667, 0.1237], ["C", 0.8333, 0.5, 0.1237], ["C", 0.0, 0.8333, 0.1237], ["C", 0.0, 0.3333, 0.1237], ["Si", 0.1667, 0.6667, 0.1649], ["Si", 0.3333, 0.0, 0.1649], ["Si", 0.1667, 0.1667, 0.1649], ["Si", 0.3333, 0.5, 0.1649], ["Si", 0.5, 0.8333, 0.1649], ["Si", 0.5, 0.3333, 0.1649], ["Si", 0.6667, 0.6667, 0.1649], ["Si", 0.8333, 0.0, 0.1649], ["Si", 0.6667, 0.1667, 0.1649], ["Si", 0.8333, 0.5, 0.1649], ["Si", 0.0, 0.8333, 0.1649], ["Si", 0.0, 0.3333, 0.1649], ["C", 1.0, 0.5, 0.1785], ["C", 0.1667, 0.8333, 0.1785], ["C", 0.0, 0.0, 0.1785], ["C", 0.1667, 0.3333, 0.1785], ["C", 0.3333, 0.6667, 0.1785], ["C", 0.3333, 0.1667, 0.1785], ["C", 0.5, 0.5, 0.1785], ["C", 0.6667, 0.8333, 0.1785], ["C", 0.5, 1.0, 0.1785], ["C", 0.6667, 0.3333, 0.1785], ["C", 0.8333, 0.6667, 0.1785], ["C", 0.8333, 0.1667, 0.1785], ["Si", 1.0, 0.5, 0.2198], ["Si", 0.1667, 0.8333, 0.2198], ["Si", 0.0, 0.0, 0.2198], ["Si", 0.1667, 0.3333, 0.2198], ["Si", 0.3333, 0.6667, 0.2198], ["Si", 0.3333, 0.1667, 0.2198], ["Si", 0.5, 0.5, 0.2198], ["Si", 0.6667, 0.8333, 0.2198], ["Si", 0.5, 1.0, 0.2198], ["Si", 0.6667, 0.3333, 0.2198], ["Si", 0.8333, 0.6667, 0.2198], ["Si", 0.8333, 0.1667, 0.2198], ["C", 0.1667, 0.6667, 0.2336], ["C", 0.3333, 0.0, 0.2336], ["C", 0.1667, 0.1667, 0.2336], ["C", 0.3333, 0.5, 0.2336], ["C", 0.5, 0.8333, 0.2336], ["C", 0.5, 0.3333, 0.2336], ["C", 0.6667, 0.6667, 0.2336], ["C", 0.8333, 0.0, 0.2336], ["C", 0.6667, 0.1667, 0.2336], ["C", 0.8333, 0.5, 0.2336], ["C", 0.0, 0.8333, 0.2336], ["C", 0.0, 0.3333, 0.2336], ["H", 0.1667, 0.6667, 0.2569], ["H", 0.3333, 0.0, 0.2569], ["H", 0.1667, 0.1667, 0.2569], ["H", 0.3333, 0.5, 0.2569], ["H", 0.5, 0.8333, 0.2569], ["H", 0.5, 0.3333, 0.2569], ["H", 0.6667, 0.6667, 0.2569], ["H", 0.8333, 0.0, 0.2569], ["H", 0.6667, 0.1667, 0.2569], ["H", 0.8333, 0.5, 0.2569], ["H", 0.0, 0.8333, 0.2569], ["H", 0.0, 0.3333, 0.2569], ["La", 0.4491, 0.8293, 0.859], ["O", 0.4999, 0.5016, 0.9648], ["O", 0.9556, 0.2955, 0.848], ["O", 0.399, 0.534, 0.7446], ["La", 0.9233, 0.353, 0.7234], ["O", 0.1091, 0.4366, 0.908], ["O", 0.6602, 0.8371, 0.9624], ["La", 0.7851, 0.7728, 0.6747], ["O", 0.0502, 0.9137, 0.6914], ["O", 0.4525, 0.2546, 0.6869], ["La", 0.6327, 0.5653, 0.8631], ["O", 0.4741, 0.9891, 0.6351], ["O", 0.3667, 0.9974, 0.8664], ["La", 0.2392, 0.4405, 0.8643], ["La", 0.9495, 0.4996, 0.8743], ["O", 0.0602, 0.8811, 0.8184], ["O", 0.189, 0.2481, 0.8339], ["Al", 0.2216, 0.4865, 0.7538], ["O", 0.7595, 0.5116, 0.8978], ["O", 0.4226, 0.445, 0.8962], ["O", 0.5047, 0.4247, 0.7989], ["La", 0.3914, 0.3117, 0.7529], ["O", 0.1962, 0.6374, 0.8538], ["O", 0.1319, 0.0148, 0.9044], ["O", 0.0653, 0.6953, 0.9111], ["O", 0.6349, 0.8988, 0.6939], ["O", 0.6453, 0.3294, 0.6344], ["O", 0.3239, 0.866, 0.7012], ["O", 0.8895, 0.0997, 0.898], ["O", 0.2057, 0.8537, 0.7723], ["Al", 0.1636, 0.9904, 0.7833], ["O", 0.9678, 0.6079, 0.6873], ["O", 0.1792, 0.5716, 0.726], ["O", 0.8942, 0.5537, 0.8288], ["O", 0.0034, 0.5023, 0.6325], ["Al", 0.5137, 0.365, 0.653], ["O", 0.6104, 0.2382, 0.7923], ["O", 0.4273, 0.8382, 0.807], ["O", 0.8545, 0.6676, 0.6338], ["La", 0.0903, 0.7509, 0.7256], ["La", 0.1898, 0.0515, 0.8556], ["La", 0.503, 0.6647, 0.7926], ["La", 0.0162, 0.0658, 0.7264], ["O", 0.0049, 0.023, 0.6348], ["La", 0.1321, 0.6733, 0.8078], ["O", 0.5492, 0.1658, 0.9094], ["O", 0.3147, 0.6635, 0.9651], ["O", 0.9646, 0.1863, 0.6859], ["Al", 0.63, 0.3811, 0.7022], ["O", 0.2111, 0.5093, 0.7912], ["O", 0.6636, 0.085, 0.8635], ["O", 0.6767, 0.8411, 0.6354], ["Al", 0.5426, 0.1495, 0.8715], ["O", 0.3522, 0.1972, 0.6334], ["O", 0.7995, 0.8416, 0.727], ["O", 0.5279, 0.8343, 0.7492], ["O", 0.1569, 0.3286, 0.6335], ["La", 0.4721, 0.0016, 0.7728], ["O", 0.9925, 0.9872, 0.9628], ["La", 0.0206, 0.2381, 0.8025], ["O", 0.852, 0.1718, 0.6319], ["La", 0.4747, 0.6489, 0.9298], ["La", 0.0742, 0.551, 0.9459], ["O", 0.1112, 0.2997, 0.7496], ["O", 0.64, 0.5179, 0.6796], ["O", 0.8594, 0.1766, 0.9638], ["Al", 0.8448, 0.1167, 0.862], ["Al", 0.4882, 0.2633, 0.814], ["O", 0.7977, 0.1058, 0.7431], ["La", 0.3055, 0.9502, 0.9271], ["O", 0.4647, 0.6254, 0.8434], ["Al", 0.8997, 0.8923, 0.8109], ["La", 0.903, 0.7882, 0.9243], ["La", 0.57, 0.3705, 0.9326], ["Al", 0.0078, 0.1823, 0.6496], ["O", 0.7247, 0.289, 0.6961], ["O", 0.152, 0.8102, 0.965], ["O", 0.6256, 0.4085, 0.7393], ["La", 0.679, 0.0414, 0.9295], ["O", 0.001, 0.011, 0.781], ["O", 0.7459, 0.7262, 0.8045], ["O", 0.8319, 0.6449, 0.9645], ["O", 0.4502, 0.8397, 0.91], ["O", 0.5325, 0.2842, 0.8509], ["Al", 0.6945, 0.9258, 0.7313], ["La", 0.7602, 0.5058, 0.7854], ["O", 0.7048, 0.3364, 0.9655], ["O", 0.1467, 0.8041, 0.6345], ["La", 0.2728, 0.0094, 0.669], ["O", 0.4896, 0.4926, 0.6329], ["O", 0.9539, 0.5363, 0.7589], ["La", 0.669, 0.0955, 0.6668], ["O", 0.497, 0.002, 0.964], ["O", 0.3366, 0.1668, 0.9609], ["O", 0.6872, 0.7374, 0.8991], ["Al", 0.9913, 0.6383, 0.6505], ["O", 0.3242, 0.1173, 0.8017], ["La", 0.4024, 0.7041, 0.7038], ["O", 0.2245, 0.0733, 0.7459], ["O", 0.1664, 0.3644, 0.9657], ["O", 0.8723, 0.0093, 0.8345], ["La", 0.0877, 0.1903, 0.931]]}, "definitions": "The barrier for holes is the channel's valence edge less the insulator's, and that for electrons is the insulator's conduction edge less the channel's. By our own rule, the glass's valence edge passes over one filled level for every 20 anions, which in oxides usually puts it 0.2 to 0.7 eV under the highest, and with nitrogen can put it further. Its conduction edge passes over up to as many empty levels that are spread over fewer than ten atoms.", "run_times": ["r²SCAN and HSE06 on the channel's crystal (8 atoms): 8 s on 16 vCPUs (Intel Xeon).", "melt, quench and vibrations of the glass with PET-MAD, 6 runs (100 atoms): 1,392 to 1,941 s each on 4 vCPUs (AMD EPYC).", "r²SCAN relaxation of the glass in the DFT code, 6 runs (100 atoms): 110 to 1,092 s each on 16 vCPUs (AMD EPYC, Intel Xeon).", "levels of the glass in the DFT code, once with HSE06 and twice with dielectric-dependent PBE0, 6 runs (100 atoms): 223 to 820 s each on 16 vCPUs (AMD EPYC, Intel Xeon).", "melt and quench of the insulator on the channel with PET-MAD, 10 runs (270 atoms): 967 to 1,431 s each on 16 vCPUs (AMD EPYC).", "r²SCAN relaxation of the stack in the DFT code, 10 runs (366 atoms): 293 to 808 s each on 16 vCPUs (AMD EPYC, Intel Xeon)."]}